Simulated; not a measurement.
{"formula": "Ba4PdAu2", "space_group": "C2/m", "property": "relaxed structure and formation energy", "method": {"name": "r²SCAN", "program": "dft", "known_error": "On alloys and other crystals with few anions or none in our tests, it missed measured formation enthalpies by 0.05 eV per atom and volumes by 1.5% on average. Its competing phases and elements may have used any of our builds. Put on one zero, their energies agreed within 0.13 meV per atom in nine of ten, but about one magnetic run in fifty ended in another state."}, "notes": ["A learned potential took the relaxation's first steps, and DFT finished it. No distortion of lower symmetry was looked for, except any that an order of spins or orbitals brings, so the crystal may be unstable against one.", "The values with spin–orbit coupling rest on a further run, with no atom moved. All the others leave it out.", "The hull is built from a list of measured and predicted phases of these elements, in the same method. Most of those were relaxed by a learned potential and then loosely by DFT, which in a few left the potential's cell as it was.", "In our tests the cohesive energies of 22 transition metals missed by 0.4 eV per atom on average, and a compound carries its elements' errors in proportion.", "The states at the Fermi level are averaged over about 0.1 eV.", "A label such as Ba1 counts that element's sites, in the structure's order.", "The formation energy is relative to bcc Ba, fcc Pd (ferromagnetic in r²SCAN, unlike the real metal; the moments lower that metal by about 10 meV per Pd atom) and fcc Au.", "Our list of phases has no other structure of this formula, so none was compared."], "structure": {"cell": {"a": 17.163, "b": 4.687, "c": 8.069, "beta": 118.1}, "sites": [["Ba", "4i", 0.1254, 0, 0.4466], ["Ba", "4i", 0.3768, 0, 0.0318], ["Pd", "2a", 0, 0, 0], ["Au", "4i", 0.2566, 0, 0.2576]], "relaxed_in": "r²SCAN", "before_relaxation": {"source": "a calculated one from the Alexandria database", "space_group": "C2/m", "cell": {"a": 17.239, "b": 4.737, "c": 8.17, "beta": 118.25}, "sites": [["Ba", "4i", 0.125, 0, 0.4465], ["Ba", "4i", 0.3766, 0, 0.0316], ["Pd", "2a", 0, 0, 0], ["Au", "4i", 0.2567, 0, 0.2576]]}}, "values": {"formation_energy_eV_per_atom": -0.601, "energy_above_hull_meV_per_atom": 44, "cohesive_energy_eV_per_atom": 3.33, "band_gap_eV": 0.0, "states_at_fermi_level_per_eV_per_atom": 0.6, "unenhanced_sommerfeld_coefficient_mJ_per_K2_per_mol_of_atoms": 1.41, "density_g_per_cm3": 6.09, "volume_Å3_per_atom": 40.9, "magnetic_order": "none", "formation_energy_with_spin_orbit_eV_per_atom": -0.591, "band_gap_with_spin_orbit_eV": 0.0, "states_at_fermi_level_with_spin_orbit_per_eV_per_atom": 0.57, "dimensions_of_bonding": 3, "is_polar": false, "nearest_neighbours_Å": {"Ba–Pd": 3.21, "Ba–Au": 3.26}, "neighbours": {"Ba1": "1 Pd at 3.21 Å and 3 Au (1 at 3.26 and 2 at 3.28 Å)", "Ba2": "2 Pd at 3.25 Å and 3 Au (1 at 3.33 and 2 at 3.34 Å)", "Pd": "6 Ba (2 at 3.21 and 4 at 3.25 Å) [octahedron]", "Au": "6 Ba at 3.26 to 3.34 Å [octahedron, angles 86 to 94°]"}, "shortest_distances_of_other_pairs_Å": {"Pd–Au": 3.88}, "lowest_mixture_of_other_formulas": [{"formula": "BaAu", "space_group": "Pnma", "share_of_atoms": 0.571, "formation_energy_eV_per_atom": -0.789, "structure_is_from": "the Materials Project"}, {"formula": "Ba2Pd", "space_group": "R3m", "share_of_atoms": 0.429, "formation_energy_eV_per_atom": -0.452, "structure_is_from": "OQMD"}], "energy_above_that_mixture_meV_per_atom": 44}, "notes_on_the_results": {"notes": ["No lower state came from starting with parallel or opposed spins."]}, "run_times": {"relaxation_and_ground_state": ["The learned potential PET-MAD, first guess at the structure, which DFT may not use (7 atoms): 16 s on 4 vCPUs (AMD EPYC).", "r²SCAN single point, 9 runs (7 atoms): from 15 s (128 k-points, light settings) to 98 s (135 k-points, spin-polarised, light settings) on 4 vCPUs (Intel Xeon), summing to 7.5 min.", "r²SCAN single point, 2 runs (14 atoms, 64 k-points, spin-polarised, light settings): 17 to 39 s each on 16 vCPUs.", "r²SCAN relaxation, 2 runs (7 atoms): 14 s (135 k-points, 7 steps) and 16 s (324 k-points, 4 steps) on 16 vCPUs (AMD EPYC).", "r²SCAN single point with band energies (7 atoms, 160 k-points, bands at 214 k-points): 35 s on 16 vCPUs (Intel Xeon).", "r²SCAN single point with density of states (7 atoms, 72 k-points, 576-point k-mesh for the density of states): 9 s on 16 vCPUs (AMD EPYC).", "r²SCAN+SOC single point with density of states (7 atoms, 72 k-points, 576-point k-mesh for the density of states): 37 s on 16 vCPUs (Intel Xeon).", "Together these used 75 vCPU-minutes."]}}